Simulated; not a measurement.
{"material": "Au₂Ga on Ga₂AsP(110)", "family": "metallic compounds on III–V and II–VI semiconductors", "design": {"semiconductor": "Ga2AsP", "face": "(110)", "contact": "Au2Ga"}, "name": "Au₂Ga on Ga₂AsP(110)", "semiconductor": "Ga2AsP", "semiconductor_face": "(110)", "contact": "Au2Ga", "contact_structure": "relaxed from COD 1510410", "contact_space_group": "Cmc2_1", "spin": "none, so any magnetic order is left out", "terminating_element": null, "segregated_element": null, "method": "Periodic cells of alternating semiconductor and contact, each with two interfaces and its own orientation of the contact, which takes the strain. The learned potential PET-MAD chose each cell's endings and arrangement. Our DFT code then relaxed all but the semiconductor's middle in r²SCAN (PAW, 480 eV). A barrier joins r²SCAN's Fermi level to the bulk's HSE06 band edges through the electrostatic potential in that middle, with spin–orbit coupling in the valence edge. It and the interface energy are means of the cell's two interfaces. The interface energy is against the bulk semiconductor and the strained contact, whose strain energy is the learned potential's, at the chemical potentials given, which are in the middle of any range that is left free, and against the pure element for any added atoms. That with no reservoir has each cell at the potentials that favour it least, of those that the two crystals allow with the difference between the two mixed elements held as given. A relaxation has settled once its forces are under 0.12 eV/Å and the next step promises under 0.03 eV, or once they are under 0.35 eV/Å and two steps have gained under 0.03 eV.", "check_against_measurements": {"summary": "This method failed its comparison with measurements on such contacts. Against 47 published barriers of cleanly laid contacts on III–V crystals, nearly all pure metals and two on an antimony-covered face, it was 0.30 eV off (root mean square), and 0.19 eV too low on average. The difference between two contacts on one crystal was 0.22 eV off, which is worse than the 0.17 eV of predicting none, though the difference between two semiconductors under one metal did beat that. These compounds, the ordered alloys and interface energies are unchecked. So these values are this method's, and aren't known to be a real contact's.", "properties": {}}, "notes": ["arsenic's chemical potential is against its layers as r²SCAN relaxed them, which lie much further apart than in grey arsenic", "every interface is clean and at 0 K; the search lets the outer 3 to 4 Å of each crystal mix, which for a reactive metal can take up most or all of the contact, as that may be only 11 Å thick", "the search is short and can miss the lowest arrangement, and the barriers have no image lowering or band bending", "the k-mesh is shifted to leave out the zone's centre, so states at a band's very edge aren't sampled; a negative barrier means that the Fermi level lies in the band, and its size is rough", "VASP supplied the band edges' small steps from the k-mesh to the true extrema, and the spin–orbit shift", "the two mixed elements' chemical potentials differ as the energies of formation of GaAs and GaP do, or as nearly as the contact allows", "Ga₂AsP is an ordered crystal, which stands for the alloy with equal parts"], "caution": "Some of these results are doubtful; see the notes after them.", "electron_barrier_eV": 1.29, "hole_barrier_eV": 0.52, "hse06_band_gap_eV": 1.81, "interface_energy_J_per_m2": 0.38, "interface_energy_with_no_reservoir_J_per_m2": 0.47, "values_are": "means over the cells", "cells_without_a_result": 0, "barrier_standard_error_eV": 0.1, "barrier_standard_error_is": "from the 0.14 eV by which such a contact's cells usually scatter", "chemical_potentials_against_the_elements_eV": {"Ga": -0.21, "As": -0.68, "P": -0.83, "Au": -0.1}, "cells": [{"contact_face": "(010)", "contact_strains_percent": [-0.9, -4.6], "area_angstrom2": 65.6, "formula": "As21Au30Ga58P18", "electron_barrier_eV": 1.27, "hole_barrier_eV": 0.54, "interface_energy_J_per_m2": 0.38, "k_mesh": [4, 4, 1], "largest_force_eV_per_angstrom": 0.055, "relaxation_settled": true, "thickest_mixed_layer_angstrom": 0.2, "contact_atoms": 48, "contact_atoms_over_3.6_angstrom_from_the_semiconductors": 31, "structure_from_the_learned_potential": {"lattice_angstrom": [[3.93, 5.561, 0.0], [-7.861, 5.561, 0.0], [-3.777, 0.992, 39.597]], "species": ["Au", "Au", "Ga", "Ga", "Au", "Ga", "Au", "Au", "Ga", "Au", "Au", "Au", "Au", "Ga", "Ga", "Ga", "Ga", "Ga", "As", "As", "As", "P", "P", "P", "Ga", "Ga", "Ga", "Ga", "Ga", "Ga", "As", "As", "As", "Ga", "P", "Ga", "P", "Ga", "P", "As", "Ga", "As", "Ga", "As", "Ga", "Ga", "P", "Ga", "P", "Ga", "P", "As", "Ga", "As", "Ga", "As", "Ga", "Ga", "P", "Ga", "P", "Ga", "P", "As", "Ga", "As", "Ga", "As", "Ga", "Ga", "P", "Ga", "P", "Ga", "P", "As", "As", "As", "Ga", "Ga", "Ga", "Ga", "Ga", "Ga", "P", "P", "P", "As", "As", "As", "Ga", "Ga", "Ga", "Ga", "Ga", "Ga", "Au", "Au", "Au", "Au", "Ga", "Ga", "Au", "Au", "Au", "Ga", "Ga", "Au", "Au", "Au", "Au", "Au", "Au", "Au", "Au", "Ga", "Ga", "Ga", "Ga", "Ga", "Ga", "Au", "Au", "Au", "Au", "Au", "Au"], "cartesian_positions_angstrom": [[-2.398, 2.648, -16.924], [0.115, 0.69, -16.561], [-0.073, 6.185, -16.431], [-3.354, 7.911, -16.013], [-2.953, 5.192, -15.806], [-0.06, 3.22, -15.794], [2.503, 3.914, -15.612], [-5.818, 4.466, -15.342], [-3.836, 2.954, -14.605], [-6.256, 7.153, -14.083], [-1.62, 1.764, -14.142], [-1.965, 7.109, -13.956], [0.222, 5.223, -14.177], [-4.059, 10.828, -13.858], [-4.16, 5.855, -13.576], [-1.897, 2.783, -11.847], [-5.93, 8.245, -11.804], [-1.946, 8.257, -11.75], [0.049, 4.245, -11.877], [-3.935, 4.195, -11.749], [-3.937, 9.661, -11.744], [1.972, 6.982, -9.875], [-5.897, 6.93, -9.822], [-1.952, 6.939, -9.786], [0.024, 5.62, -9.864], [-3.942, 11.179, -9.837], [-3.921, 5.618, -9.779], [-5.897, 8.29, -7.865], [-1.95, 2.741, -7.884], [-1.963, 8.301, -7.844], [-3.936, 9.732, -7.87], [0.014, 4.18, -7.887], [-3.922, 4.163, -7.84], [-3.928, 5.612, -5.887], [-1.962, 6.949, -5.886], [-0.001, 0.043, -5.899], [-5.897, 6.949, -5.895], [0.006, 5.605, -5.905], [1.97, 6.955, -5.908], [-3.93, 4.171, -3.931], [-1.965, 8.293, -3.931], [-3.93, 9.732, -3.931], [-5.896, 8.293, -3.931], [0.0, 4.171, -3.931], [-1.965, 2.732, -3.931], [-3.93, 5.61, -1.965], [-1.965, 6.951, -1.965], [0.0, 0.049, -1.965], [-5.896, 6.951, -1.965], [0.0, 5.61, -1.965], [1.965, 6.951, -1.965], [-3.93, 4.171, 0.0], [-1.965, 8.293, 0.0], [-3.93, 9.732, 0.0], [-5.896, 8.293, 0.0], [0.0, 4.171, 0.0], [-1.965, 2.732, 0.0], [-3.93, 5.61, 1.965], [-1.965, 6.951, 1.965], [0.0, 0.049, 1.965], [-5.896, 6.951, 1.965], [0.0, 5.61, 1.965], [1.965, 6.951, 1.965], [-3.93, 4.171, 3.931], [-1.965, 8.293, 3.931], [-3.93, 9.732, 3.931], [-5.896, 8.293, 3.931], [0.0, 4.171, 3.931], [-1.965, 2.732, 3.931], [-3.934, 5.596, 5.91], [-1.972, 6.945, 5.887], [0.0, 0.047, 5.903], [-5.891, 6.95, 5.902], [-0.004, 5.61, 5.884], [1.96, 6.949, 5.891], [-0.005, 4.151, 7.827], [-3.922, 9.743, 7.881], [-3.944, 4.168, 7.893], [-1.978, 2.729, 7.863], [-5.883, 8.301, 7.875], [-1.974, 8.288, 7.852], [-0.012, 5.581, 9.775], [-3.916, 11.183, 9.855], [-3.952, 5.617, 9.872], [1.958, 6.922, 9.81], [-1.98, 6.932, 9.804], [-5.893, 6.989, 9.868], [-0.023, 4.126, 11.73], [-3.948, 4.112, 11.806], [-3.894, 9.803, 11.858], [-2.004, 2.642, 11.818], [-5.841, 8.322, 11.872], [-1.987, 8.251, 11.786], [-0.177, 6.02, 13.27], [-7.716, 5.805, 13.799], [-4.041, 4.968, 14.108], [1.913, 7.144, 14.102], [-5.503, 7.132, 14.054], [-2.411, 6.959, 13.921], [-1.343, 4.412, 15.089], [1.1, 3.513, 15.104], [-3.485, 8.063, 15.977], [-6.212, 4.742, 15.679], [-3.885, 3.11, 15.881], [2.772, 5.237, 16.113], [0.143, 6.128, 16.267], [-1.198, 2.334, 16.556], [-3.06, 5.575, 17.098], [-5.831, 7.44, 16.95], [1.1, 5.705, 18.626], [-4.1, 9.368, 18.345], [-1.411, 7.608, 18.082], [-0.167, 1.222, 18.593], [-5.463, 4.988, 18.503], [-2.591, 3.031, 18.663], [1.327, 3.243, 19.182], [-3.795, 6.953, 19.212], [-1.264, 5.083, 19.262], [-1.96, 1.412, 20.929], [-7.256, 5.102, 20.58], [-4.626, 3.24, 20.349], [0.657, 4.852, 21.433], [-4.761, 8.695, 21.234], [-1.929, 6.713, 21.186], [0.473, 1.975, 21.364], [-4.792, 5.726, 21.283], [-2.334, 3.906, 21.52]]}, "structure_relaxed_in_r2scan": {"lattice_angstrom": [[3.93, 5.561, 0.0], [-7.861, 5.561, 0.0], [-3.706, 0.866, 39.482]], "species": ["Au", "Au", "Ga", "Ga", "Au", "Ga", "Au", "Au", "Ga", "Au", "Au", "Au", "Au", "Ga", "Ga", "Ga", "Ga", "Ga", "As", "As", "As", "P", "P", "P", "Ga", "Ga", "Ga", "Ga", "Ga", "Ga", "As", "As", "As", "Ga", "P", "Ga", "P", "Ga", "P", "As", "Ga", "As", "Ga", "As", "Ga", "Ga", "P", "Ga", "P", "Ga", "P", "As", "Ga", "As", "Ga", "As", "Ga", "Ga", "P", "Ga", "P", "Ga", "P", "As", "Ga", "As", "Ga", "As", "Ga", "Ga", "P", "Ga", "P", "Ga", "P", "As", "As", "As", "Ga", "Ga", "Ga", "Ga", "Ga", "Ga", "P", "P", "P", "As", "As", "As", "Ga", "Ga", "Ga", "Ga", "Ga", "Ga", "Au", "Au", "Au", "Au", "Ga", "Ga", "Au", "Au", "Au", "Ga", "Ga", "Au", "Au", "Au", "Au", "Au", "Au", "Au", "Au", "Ga", "Ga", "Ga", "Ga", "Ga", "Ga", "Au", "Au", "Au", "Au", "Au", "Au"], "cartesian_positions_angstrom": [[-2.462, 2.724, -16.844], [0.175, 0.71, -16.467], [-0.266, 6.291, -16.28], [-3.576, 8.031, -15.914], [-2.985, 5.298, -15.875], [-0.134, 3.237, -15.687], [2.339, 4.046, -15.524], [-5.78, 4.424, -15.383], [-3.796, 3.037, -14.525], [-6.169, 7.144, -14.086], [-1.631, 1.682, -14.141], [-1.953, 7.165, -14.004], [0.177, 5.248, -14.06], [-3.945, 10.795, -13.885], [-4.08, 5.853, -13.529], [-1.882, 2.703, -11.839], [-5.91, 8.235, -11.815], [-1.956, 8.24, -11.753], [0.038, 4.183, -11.816], [-3.911, 4.146, -11.752], [-3.923, 9.663, -11.754], [1.975, 6.952, -9.841], [-5.879, 6.926, -9.826], [-1.936, 6.933, -9.782], [0.028, 5.6, -9.845], [-3.926, 11.177, -9.838], [-3.903, 5.617, -9.786], [-5.892, 8.284, -7.868], [-1.95, 2.727, -7.872], [-1.96, 8.293, -7.843], [-3.927, 9.726, -7.876], [0.013, 4.167, -7.874], [-3.919, 4.157, -7.85], [-3.927, 5.607, -5.892], [-1.96, 6.946, -5.888], [0.001, 0.04, -5.903], [-5.893, 6.947, -5.898], [0.007, 5.6, -5.903], [1.97, 6.949, -5.9], [-3.93, 4.171, -3.931], [-1.965, 8.293, -3.931], [-3.93, 9.732, -3.931], [-5.896, 8.293, -3.931], [0.0, 4.171, -3.931], [-1.965, 2.732, -3.931], [-3.93, 5.61, -1.965], [-1.965, 6.951, -1.965], [0.0, 0.049, -1.965], [-5.896, 6.951, -1.965], [0.0, 5.61, -1.965], [1.965, 6.951, -1.965], [-3.93, 4.171, 0.0], [-1.965, 8.293, 0.0], [-3.93, 9.732, 0.0], [-5.896, 8.293, 0.0], [0.0, 4.171, 0.0], [-1.965, 2.732, 0.0], [-3.93, 5.61, 1.965], [-1.965, 6.951, 1.965], [0.0, 0.049, 1.965], [-5.896, 6.951, 1.965], [0.0, 5.61, 1.965], [1.965, 6.951, 1.965], [-3.93, 4.171, 3.931], [-1.965, 8.293, 3.931], [-3.93, 9.732, 3.931], [-5.896, 8.293, 3.931], [0.0, 4.171, 3.931], [-1.965, 2.732, 3.931], [-3.934, 5.602, 5.91], [-1.968, 6.952, 5.892], [0.001, 0.052, 5.9], [-5.891, 6.958, 5.907], [0.0, 5.616, 5.882], [1.964, 6.96, 5.894], [0.002, 4.165, 7.827], [-3.921, 9.751, 7.876], [-3.942, 4.181, 7.898], [-1.974, 2.744, 7.857], [-5.882, 8.304, 7.879], [-1.974, 8.297, 7.852], [-0.001, 5.614, 9.763], [-3.913, 11.201, 9.839], [-3.948, 5.627, 9.88], [1.969, 6.947, 9.796], [-1.977, 6.945, 9.798], [-5.889, 6.996, 9.873], [-0.02, 4.167, 11.722], [-3.94, 4.102, 11.813], [-3.899, 9.784, 11.824], [-1.974, 2.664, 11.8], [-5.86, 8.331, 11.886], [-1.982, 8.238, 11.791], [-0.21, 6.015, 13.312], [-7.7, 5.69, 13.792], [-4.036, 4.922, 14.131], [1.943, 7.108, 14.05], [-5.566, 7.082, 14.044], [-2.457, 6.943, 13.91], [-1.358, 4.407, 15.121], [1.086, 3.467, 15.16], [-3.518, 8.079, 15.99], [-6.151, 4.67, 15.684], [-3.832, 3.07, 15.964], [2.835, 5.187, 16.053], [0.288, 6.094, 16.139], [-1.142, 2.28, 16.522], [-3.157, 5.623, 17.017], [-5.837, 7.355, 16.929], [1.076, 5.707, 18.537], [-4.161, 9.434, 18.394], [-1.462, 7.592, 18.111], [-0.162, 1.196, 18.579], [-5.494, 4.95, 18.514], [-2.61, 3.058, 18.635], [1.307, 3.25, 19.105], [-3.827, 6.994, 19.199], [-1.328, 5.159, 19.234], [-1.964, 1.432, 20.817], [-7.249, 5.149, 20.654], [-4.667, 3.2, 20.353], [0.694, 4.854, 21.323], [-4.765, 8.722, 21.25], [-1.917, 6.659, 21.324], [0.444, 2.056, 21.294], [-4.74, 5.707, 21.223], [-2.352, 3.887, 21.47]]}}, {"contact_face": "(010)", "contact_strains_percent": [-0.9, -4.6], "area_angstrom2": 65.6, "formula": "As21Au30Ga57P18", "electron_barrier_eV": 1.31, "hole_barrier_eV": 0.5, "interface_energy_J_per_m2": 0.38, "k_mesh": [4, 4, 1], "largest_force_eV_per_angstrom": 0.068, "relaxation_settled": true, "thickest_mixed_layer_angstrom": 0.0, "contact_atoms": 48, "contact_atoms_over_3.6_angstrom_from_the_semiconductors": 34, "structure_from_the_learned_potential": {"lattice_angstrom": [[3.93, 5.561, 0.0], [-7.861, 5.561, 0.0], [3.0, 0.666, 39.258]], "species": ["Au", "Au", "Ga", "Ga", "Ga", "Au", "Au", "Au", "Au", "Au", "Au", "Au", "Ga", "Ga", "Ga", "As", "Ga", "Ga", "As", "Ga", "As", "P", "P", "Ga", "P", "Ga", "Ga", "Ga", "Ga", "Ga", "As", "As", "As", "Ga", "P", "Ga", "P", "Ga", "P", "As", "Ga", "As", "Ga", "As", "Ga", "Ga", "P", "Ga", "P", "Ga", "P", "As", "Ga", "As", "Ga", "As", "Ga", "Ga", "P", "Ga", "P", "Ga", "P", "As", "Ga", "As", "Ga", "As", "Ga", "Ga", "P", "Ga", "P", "Ga", "P", "As", "As", "As", "Ga", "Ga", "Ga", "Ga", "Ga", "Ga", "P", "P", "P", "As", "Ga", "As", "Ga", "As", "Ga", "Ga", "Au", "Ga", "Au", "Au", "Au", "Ga", "Au", "Au", "Ga", "Ga", "Ga", "Au", "Au", "Au", "Au", "Au", "Au", "Au", "Au", "Au", "Ga", "Ga", "Ga", "Ga", "Ga", "Ga", "Au", "Au", "Au", "Au", "Au", "Au"], "cartesian_positions_angstrom": [[-1.903, 7.496, -16.897], [0.588, 5.959, -16.68], [-3.872, 9.59, -16.24], [-3.819, 3.461, -16.103], [-0.455, 1.893, -15.8], [-4.372, 7.024, -15.638], [1.533, 3.583, -15.493], [-1.486, 4.415, -15.418], [-5.718, 4.572, -14.808], [1.368, 7.573, -14.204], [3.474, 5.564, -14.02], [-1.57, 7.177, -14.064], [-6.18, 7.047, -13.832], [-3.335, 5.412, -13.86], [0.439, 5.292, -13.828], [-3.994, 9.729, -11.912], [-1.975, 8.325, -11.886], [-1.992, 2.742, -11.809], [-3.917, 4.262, -11.768], [-5.878, 8.206, -11.674], [0.039, 4.112, -11.739], [1.98, 6.94, -9.86], [-1.938, 7.018, -9.863], [-3.939, 11.106, -9.884], [-5.908, 6.902, -9.738], [-0.004, 5.635, -9.839], [-3.889, 5.672, -9.789], [-1.952, 2.728, -7.88], [-1.954, 8.319, -7.871], [-5.906, 8.293, -7.827], [-3.94, 9.721, -7.875], [-0.001, 4.183, -7.872], [-3.905, 4.177, -7.866], [-3.92, 5.608, -5.895], [-1.96, 6.961, -5.905], [-0.003, 0.038, -5.903], [-5.898, 6.939, -5.879], [-0.002, 5.609, -5.897], [1.967, 6.949, -5.904], [-3.93, 4.171, -3.931], [-1.965, 8.293, -3.931], [-3.93, 9.732, -3.931], [-5.896, 8.293, -3.931], [0.0, 4.171, -3.931], [-1.965, 2.732, -3.931], [-3.93, 5.61, -1.965], [-1.965, 6.951, -1.965], [0.0, 0.049, -1.965], [-5.896, 6.951, -1.965], [0.0, 5.61, -1.965], [1.965, 6.951, -1.965], [-3.93, 4.171, 0.0], [-1.965, 8.293, 0.0], [-3.93, 9.732, 0.0], [-5.896, 8.293, 0.0], [0.0, 4.171, 0.0], [-1.965, 2.732, 0.0], [-3.93, 5.61, 1.965], [-1.965, 6.951, 1.965], [0.0, 0.049, 1.965], [-5.896, 6.951, 1.965], [0.0, 5.61, 1.965], [1.965, 6.951, 1.965], [-3.93, 4.171, 3.931], [-1.965, 8.293, 3.931], [-3.93, 9.732, 3.931], [-5.896, 8.293, 3.931], [0.0, 4.171, 3.931], [-1.965, 2.732, 3.931], [-3.934, 5.604, 5.896], [-1.967, 6.947, 5.903], [0.004, 0.039, 5.901], [-5.898, 6.953, 5.889], [-0.01, 5.595, 5.91], [1.96, 6.934, 5.883], [-3.93, 4.165, 7.859], [-3.92, 9.722, 7.868], [-0.021, 4.167, 7.893], [-5.899, 8.31, 7.847], [-1.975, 2.718, 7.842], [-1.961, 8.283, 7.884], [-3.935, 5.625, 9.808], [-3.913, 11.177, 9.822], [-0.032, 5.582, 9.898], [1.953, 6.893, 9.77], [-5.888, 6.964, 9.791], [-1.981, 6.969, 9.884], [-3.926, 4.101, 11.713], [-1.954, 2.62, 11.724], [0.005, 4.059, 11.832], [-5.826, 8.277, 11.759], [-3.969, 9.867, 11.867], [-2.047, 8.325, 11.869], [-3.594, 5.409, 13.715], [3.645, 5.729, 13.937], [-0.167, 5.203, 14.0], [1.198, 7.385, 13.979], [-5.472, 7.123, 13.893], [-1.88, 7.225, 14.124], [-3.073, 9.307, 15.13], [-2.094, 4.162, 15.428], [-5.01, 5.216, 15.922], [0.719, 1.635, 15.865], [-0.316, 8.194, 16.027], [2.152, 6.185, 16.03], [0.602, 4.209, 16.33], [-4.762, 8.15, 16.65], [-2.239, 6.5, 16.926], [-0.968, 2.367, 17.904], [-3.591, 4.134, 18.156], [-6.236, 6.186, 18.357], [0.329, 6.773, 18.27], [-2.507, 8.96, 18.257], [2.855, 5.018, 18.319], [-1.232, 4.856, 18.856], [-3.825, 6.763, 19.029], [1.404, 3.054, 18.995], [2.014, 6.593, 20.31], [-0.64, 8.461, 20.248], [-3.186, 10.402, 20.464], [-0.501, 3.19, 20.728], [-3.229, 5.085, 20.947], [-5.653, 6.754, 21.311], [-0.46, 6.011, 21.22], [-2.971, 7.953, 21.225], [2.299, 4.136, 21.216]]}, "structure_relaxed_in_r2scan": {"lattice_angstrom": [[3.93, 5.561, 0.0], [-7.861, 5.561, 0.0], [3.06, 0.715, 39.208]], "species": ["Au", "Au", "Ga", "Ga", "Ga", "Au", "Au", "Au", "Au", "Au", "Au", "Au", "Ga", "Ga", "Ga", "As", "Ga", "Ga", "As", "Ga", "As", "P", "P", "Ga", "P", "Ga", "Ga", "Ga", "Ga", "Ga", "As", "As", "As", "Ga", "P", "Ga", "P", "Ga", "P", "As", "Ga", "As", "Ga", "As", "Ga", "Ga", "P", "Ga", "P", "Ga", "P", "As", "Ga", "As", "Ga", "As", "Ga", "Ga", "P", "Ga", "P", "Ga", "P", "As", "Ga", "As", "Ga", "As", "Ga", "Ga", "P", "Ga", "P", "Ga", "P", "As", "As", "As", "Ga", "Ga", "Ga", "Ga", "Ga", "Ga", "P", "P", "P", "As", "Ga", "As", "Ga", "As", "Ga", "Ga", "Au", "Ga", "Au", "Au", "Au", "Ga", "Au", "Au", "Ga", "Ga", "Ga", "Au", "Au", "Au", "Au", "Au", "Au", "Au", "Au", "Au", "Ga", "Ga", "Ga", "Ga", "Ga", "Ga", "Au", "Au", "Au", "Au", "Au", "Au"], "cartesian_positions_angstrom": [[-1.939, 7.449, -16.883], [0.597, 5.96, -16.605], [-3.897, 9.66, -16.218], [-3.819, 3.321, -15.986], [-0.429, 1.878, -15.793], [-4.403, 6.978, -15.666], [1.527, 3.556, -15.521], [-1.554, 4.442, -15.452], [-5.691, 4.526, -14.763], [1.43, 7.504, -14.172], [3.514, 5.523, -14.024], [-1.546, 7.208, -14.058], [-6.204, 7.05, -13.843], [-3.326, 5.46, -13.822], [0.376, 5.254, -13.859], [-3.996, 9.737, -11.882], [-1.97, 8.354, -11.888], [-1.998, 2.734, -11.795], [-3.908, 4.27, -11.752], [-5.886, 8.216, -11.685], [0.024, 4.116, -11.749], [1.97, 6.943, -9.844], [-1.938, 7.036, -9.858], [-3.946, 11.128, -9.869], [-5.909, 6.91, -9.742], [-0.014, 5.647, -9.84], [-3.883, 5.69, -9.788], [-1.958, 2.734, -7.873], [-1.952, 8.324, -7.868], [-5.91, 8.292, -7.829], [-3.942, 9.725, -7.873], [-0.002, 4.188, -7.878], [-3.907, 4.191, -7.867], [-3.92, 5.614, -5.894], [-1.959, 6.967, -5.904], [-0.004, 0.041, -5.903], [-5.898, 6.946, -5.88], [-0.003, 5.611, -5.9], [1.968, 6.954, -5.904], [-3.93, 4.171, -3.931], [-1.965, 8.293, -3.931], [-3.93, 9.732, -3.931], [-5.896, 8.293, -3.931], [0.0, 4.171, -3.931], [-1.965, 2.732, -3.931], [-3.93, 5.61, -1.965], [-1.965, 6.951, -1.965], [0.0, 0.049, -1.965], [-5.896, 6.951, -1.965], [0.0, 5.61, -1.965], [1.965, 6.951, -1.965], [-3.93, 4.171, 0.0], [-1.965, 8.293, 0.0], [-3.93, 9.732, 0.0], [-5.896, 8.293, 0.0], [0.0, 4.171, 0.0], [-1.965, 2.732, 0.0], [-3.93, 5.61, 1.965], [-1.965, 6.951, 1.965], [0.0, 0.049, 1.965], [-5.896, 6.951, 1.965], [0.0, 5.61, 1.965], [1.965, 6.951, 1.965], [-3.93, 4.171, 3.931], [-1.965, 8.293, 3.931], [-3.93, 9.732, 3.931], [-5.896, 8.293, 3.931], [0.0, 4.171, 3.931], [-1.965, 2.732, 3.931], [-3.935, 5.61, 5.896], [-1.965, 6.949, 5.904], [0.005, 0.045, 5.899], [-5.897, 6.96, 5.891], [-0.008, 5.598, 5.911], [1.962, 6.942, 5.888], [-3.934, 4.172, 7.86], [-3.92, 9.729, 7.866], [-0.019, 4.17, 7.893], [-5.899, 8.311, 7.849], [-1.979, 2.725, 7.843], [-1.964, 8.284, 7.881], [-3.939, 5.633, 9.807], [-3.911, 11.19, 9.813], [-0.033, 5.593, 9.888], [1.952, 6.898, 9.771], [-5.89, 6.975, 9.794], [-1.982, 6.968, 9.879], [-3.927, 4.1, 11.713], [-1.96, 2.627, 11.727], [-0.004, 4.08, 11.835], [-5.842, 8.27, 11.787], [-3.968, 9.857, 11.84], [-2.046, 8.328, 11.863], [-3.611, 5.373, 13.736], [3.687, 5.76, 13.873], [-0.152, 5.151, 14.02], [1.181, 7.37, 13.994], [-5.432, 7.126, 13.919], [-1.882, 7.194, 14.114], [-3.095, 9.306, 15.059], [-2.057, 4.141, 15.451], [-5.017, 5.14, 15.927], [0.715, 1.706, 15.816], [-0.31, 8.198, 16.041], [2.25, 6.143, 15.985], [0.674, 4.225, 16.332], [-4.719, 8.128, 16.638], [-2.249, 6.534, 16.918], [-1.009, 2.399, 17.837], [-3.611, 4.128, 18.189], [-6.288, 6.18, 18.263], [0.325, 6.767, 18.221], [-2.543, 8.946, 18.342], [2.853, 5.024, 18.285], [-1.25, 4.875, 18.854], [-3.87, 6.724, 19.017], [1.366, 3.051, 18.954], [2.044, 6.612, 20.272], [-0.648, 8.396, 20.234], [-3.191, 10.44, 20.503], [-0.509, 3.208, 20.724], [-3.219, 5.08, 20.934], [-5.651, 6.799, 21.258], [-0.406, 5.979, 21.249], [-2.989, 7.962, 21.222], [2.284, 4.152, 21.16]]}}], "notes_on_the_results": {"notes": ["the search could add or remove atoms at the chemical potentials given, as if from a reservoir, and the interface energy includes what that gained; had the two crystals been their only source, with pure elements left over or the alloy's proportions shifted, the same cells would give 0.47 J/m², or less if those elements reacted in turn", "the learned potential has this contact's own cell up to 4% from r²SCAN's, so its choice of cells, and the strain energy that the interface energy rests on, are less sure"]}, "run_times": ["structure search with the learned potential PET-MAD, 2 runs (126 to 127 atoms): 719 to 908 s each on 16 vCPUs (AMD EPYC).", "r²SCAN relaxation in our DFT code, 2 runs (126 to 127 atoms): 142 to 210 s each on 16 vCPUs (AMD EPYC).", "r²SCAN single point in our DFT code (127 atoms): 901 s on 16 vCPUs (AMD EPYC).", "r²SCAN single point in our DFT code (126 atoms): 213 s on 16 vCPUs (AMD EPYC)."]}